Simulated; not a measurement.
{"formula": "USi3", "space_group": "Pm-3m", "property": "relaxed structure and ground state", "method": {"name": "optB88-vdW", "program": "VASP 6.6.1", "in_general": "The crystal is relaxed with density functional theory in VASP, a plane-wave PAW code, using optB88-vdW, a nonlocal van der Waals functional, with spin. DFT starts from a learned potential's guess (PET-MAD or PET-OMat) where that lies near the starting structure, and from the starting structure too where the guess goes far. A few collinear magnetic orders are tried wherever a moment survives, and the relaxation keeps the starting symmetry unless such an order lowers it. All this is at 0 K, for perfectly ordered crystals, without zero-point energy, spin–orbit coupling or a Hubbard U. VASP gives the energies, forces and stresses, and our own optimiser moves the atoms and the cell, with the stress corrected for the finite cutoff.", "caveats": ["Spin–orbit coupling, which is left out, splits the 5f bands of uranium, and DFT can miss strong correlation in them, so the real states at the Fermi level may be quite different."]}, "notes": ["Uranium has no stable isotope, so this crystal is radioactive."], "structure": {"cell": {"a": 4.059}, "sites": [["U", "1a", 0, 0, 0], ["Si", "3c", 0, 0.5, 0.5]], "relaxed_in": "optB88-vdW", "starting_structure": "a measured one from the Crystallography Open Database", "before_relaxation": {"space_group": "Pm-3m", "cell": {"a": 4.036}, "sites": [["U", "1a", 0, 0, 0], ["Si", "3c", 0, 0.5, 0.5]]}}, "values": {"volume_Å3_per_atom": 16.71, "density_g_per_cm3": 8.01, "formation_energy_eV_per_atom": -0.263, "band_gap_eV": 0.0, "magnetic_order": "none"}, "measured": ["Measured at an unlisted temperature: a = 4.036 Å (Fiz.-Khim. Splavov Tugoplavkikh Soedin. Toriem Uranom, page 123, 1972; COD 1539619). The relaxed volume is 1.7% larger."], "notes_on_the_results": {"notes": ["Relaxed USi₃: space group Pm-3m, 4 atoms in the primitive cell, 16.71 Å³ per atom, 8.01 g/cm³", "Neighbours: U has 12 Si at 2.87 Å [cuboctahedron]. Si has 4 U at 2.87 Å and 8 Si at 2.87 Å [cuboctahedron].", "Formation energy: −0.263 eV per atom, from α-U (space group Cmcm) and Si (space group Fd-3m).", "Magnetism: no moments survive from a start with parallel spins.", "Band gap (optB88-vdW): none, so it is a metal. The density of states at the Fermi level, averaged over about 0.1 eV, is 0.84 per eV per atom. Spin–orbit coupling, which is left out, splits the 5f bands of uranium, and DFT can miss strong correlation in them, so the real states at the Fermi level may be quite different."]}, "run_times": {"this_calculation": ["VASP, optB88-vdW single point (4 atoms, 5×5×5 k-mesh, spin-polarised, light settings): 14 s on 16 vCPUs (Intel Xeon).", "The learned potential PET-OMat, finite-difference Hessian to precondition DFT's relaxation, 2 runs (4 atoms): 6 s each on 4 vCPUs (Intel Xeon).", "VASP, optB88-vdW relaxation, 2 runs (4 atoms, 3 steps): 25 s (500 k-points) and 55 s (13×13×13 k-mesh) on 16 vCPUs (AMD EPYC).", "VASP, optB88-vdW single point with band energies (4 atoms, 686 k-points, bands at 78 k-points): 29 s on 16 vCPUs (AMD EPYC).", "Together these used 34 vCPU-minutes."]}}